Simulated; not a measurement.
{"material": "amorphous La₂O₃", "defect": "Ag in place of La", "method": "These results are calculated by density functional theory, in the hybrid HSE06 unless a key names another functional. The film is modelled by 6 periodic cells, with no surface, which were chosen from 9 for a low energy and a wide gap. First the learned potential PET-MAD-S 1.6 quenched them from the melt at about 400 K/ps, with springs to keep hot anions from pairing. r²SCAN then aged each by keeping whichever of over 100 local disturbances lowered it, and r²SCAN+rVV10 relaxed it to zero stress. Plain r²SCAN then relaxed its atoms once more. Each site is a random La atom of a cell. The film only relaxes about the defect, and isn't melted or annealed with it, so an impurity that was there during growth may be bonded otherwise. Our plane-wave PAW DFT code relaxed each charge at fixed volume and spin, first in r²SCAN (500 eV) from distorted starts and from the neighbouring charges' structures, and then in HSE06 (450 eV) from the best of those, and at some sites also from the bond that two holes make in the cell with nothing added, at Γ. Spin–orbit coupling and zero-point motion are left out. Charged cells have Kumagai and Oba's correction, and vertical levels that of Gake et al., both in our own code, with the film's dielectric constants from perturbation theory in r²SCAN, at Γ in one to three of its cells. A carrier that is trapped away from the defect gets a point charge of its own, even in a neutral cell. Where such a neutral has one pair and no spin, the defect's point charge is shifted by the dipole of the ions' moves. With a distant carrier the correction is rough, and can be off by more than the error stated below.", "known_error": "In our tests, mostly on vacancies, H and main-group guests in oxides and nitrides, a site's thermodynamic level in HSE06 moved by 0.05 eV in VASP at the same structures (root mean square), by 0.2 in a cell four times as large, and by 0.2 with 60% more starts, which moved a mean of six sites by 0.1. Most hardly moved, and a few by 1 eV or more. Those starts moved HSE06's vertical levels by 0.4 eV, and formation energies in both HSE06 and r²SCAN by 0.2, apart from two sites in Si₃N₄. Where we compared them, HSE06's gaps of such cells lay from about 1.5 eV under measured ones (SiO₂ and AlN) to about 1 over (Nb₂O₅), so whether a level near an edge is in a real film's gap isn't settled.", "check_against_measurements": "In HSE06, eleven vertical levels in amorphous oxides were 0.9 eV from measured absorption, photoemission and detrapping energies (root mean square), which misses our bar of 0.6, though an absorption also has the attraction that these leave out. The error in a change was 1.2 eV, against 2.1 for predicting none. HSE06's thermodynamic levels in two silicate glasses failed against redox potentials in melts: under 80% of pairs were in order, and changes were worse than predicting none. A melt compensates each charge and these cells don't, and the errors follow the defect's charge, by about 1 eV for each unit.", "definitions": "A level is the Fermi level at which two relaxed charges are equal in energy, whatever barrier lies between them. A vertical level keeps the atoms of its first charge, and has no attraction between electron and hole. Each method's edges are its own highest filled and lowest empty levels of the same cell with nothing added. They can be tail states, and they and the film's own traps can lie on the miscoordinated atoms that a fast quench leaves. U is the level at which a charge gains an electron less that at which it loses one. It is given only at sites where every carrier is on or beside the defect, and the spin on the Ag changes in both steps with no bond between anions made or broken, so its mean needn't be the difference of the mean levels. A carrier counts as spread if under about half of it lies in a sphere of 15 atoms' volume. So small a cell can't hold a shallow, hydrogen-like state. A state with no unpaired electron is spin-restricted. Some vertical levels' final states were also tried with two unpaired electrons, of parallel or opposed spins, and the lowest that is on or beside the defect counts. Each method has its own state of each charge, which is the lowest that it found before any correction, except that one with a spread carrier has to be 0.7 eV lower to count, and one with a carrier trapped elsewhere 0.5 eV. Charges that weren't tried can be lower, as the film itself can trap further carriers. A bond is any contact within 0.45 Å of the covalent radii's sum that no third atom bridges at over 80°. But two cations, or two anions, that have two N or O neighbours in common count as bonded only if they share a filled orbital near the gap. Formation energies have the Fermi level at the method's own valence edge, and exchange atoms with fcc Ag and double hcp La. They leave out what the glass itself gained, where undoing the defect shows a gain. If the Ag held all the change, its formal valence would be the charge plus 3.", "charges_tried": ["+1", "0", "−1", "−2"], "sites": 5, "further_sites_left_out_as_their_cells_began_to_crystallise_in_the_search": ["site 3 of 6"], "levels": [{"charges": "+1/0", "above_valence_edge_in_hse06_ev": null, "below_conduction_edge_in_hse06_ev": null, "above_valence_edge_by_site_in_hse06_ev": [1.35, null, null, 1.41, null], "above_valence_edge_in_r2scan_ev": null, "notes_on_hse06": ["At 3 of the 5 sites there is no value, as at charge +1 and 0 two holes may do better in the bond that they make in the cell with nothing added, which the search didn't settle.", "At 2 of the 5 sites a carrier lies mainly on the film's atoms beyond the defect's first neighbours at charge +1, in a trap that the film has anyway or that the defect made."]}, {"charges": "0/−1", "above_valence_edge_in_hse06_ev": null, "below_conduction_edge_in_hse06_ev": null, "above_valence_edge_by_site_in_hse06_ev": [1.67, null, null, 1.43, null], "above_valence_edge_in_r2scan_ev": null, "notes_on_hse06": ["At 3 of the 5 sites there is no value, as at charge 0 two holes may do better in the bond that they make in the cell with nothing added, which the search didn't settle."]}, {"charges": "−1/−2", "above_valence_edge_in_hse06_ev": {"mean": 1.52, "standard_deviation": 0.3, "sites": 5}, "below_conduction_edge_in_hse06_ev": {"mean": 3.25, "standard_deviation": 0.29, "sites": 5}, "above_valence_edge_by_site_in_hse06_ev": [1.91, 1.21, 1.37, 1.76, 1.37], "above_valence_edge_in_r2scan_ev": {"mean": 1.03, "standard_deviation": 0.31, "sites": 5}}, {"charges": "0/−2", "above_valence_edge_in_hse06_ev": null, "below_conduction_edge_in_hse06_ev": null, "above_valence_edge_by_site_in_hse06_ev": [1.79, null, null, 1.6, null], "above_valence_edge_in_r2scan_ev": null, "notes_on_hse06": ["At 3 of the 5 sites there is no value, as at charge 0 two holes may do better in the bond that they make in the cell with nothing added, which the search didn't settle."]}, {"charges": "+1/−2", "above_valence_edge_in_hse06_ev": null, "below_conduction_edge_in_hse06_ev": null, "above_valence_edge_by_site_in_hse06_ev": [1.64, null, null, 1.53, null], "above_valence_edge_in_r2scan_ev": null, "notes_on_hse06": ["At 3 of the 5 sites there is no value, as at charge +1 two holes may do better in the bond that they make in the cell with nothing added, which the search didn't settle.", "At 2 of the 5 sites a carrier lies mainly on the film's atoms beyond the defect's first neighbours at charge +1, in a trap that the film has anyway or that the defect made."]}], "vertical_levels": [{"from_charge": "0", "to_charge": "−1", "above_valence_edge_in_hse06_ev": null, "below_conduction_edge_in_hse06_ev": null, "above_valence_edge_by_site_in_hse06_ev": [3.05, null, null, 2.76, null], "notes_on_hse06": ["At 3 of the 5 sites there is no value, as a carrier lay away from the defect, the orbital nearest the gap wasn't the defect's, the changed state wasn't found on it, a calculation failed, or a relaxed state is in doubt. Any mean leaves such sites out."]}, {"from_charge": "−1", "to_charge": "0", "above_valence_edge_in_hse06_ev": {"mean": 0.16, "standard_deviation": 0.28, "sites": 5}, "below_conduction_edge_in_hse06_ev": {"mean": 4.62, "standard_deviation": 0.26, "sites": 5}, "above_valence_edge_by_site_in_hse06_ev": [0.48, -0.21, 0.26, 0.3, -0.05], "notes_on_hse06": ["At 2 of the 5 sites it lies within the valence band."]}, {"from_charge": "−1", "to_charge": "−2", "above_valence_edge_in_hse06_ev": {"mean": 2.88, "standard_deviation": 0.42, "sites": 5}, "below_conduction_edge_in_hse06_ev": {"mean": 1.9, "standard_deviation": 0.38, "sites": 5}, "above_valence_edge_by_site_in_hse06_ev": [3.37, 2.33, 3.01, 3.09, 2.59]}, {"from_charge": "−2", "to_charge": "−1", "above_valence_edge_in_hse06_ev": {"mean": 0.34, "standard_deviation": 0.22, "sites": 5}, "below_conduction_edge_in_hse06_ev": {"mean": 4.43, "standard_deviation": 0.24, "sites": 5}, "above_valence_edge_by_site_in_hse06_ev": [0.54, 0.11, 0.22, 0.62, 0.21]}], "u_by_charge_in_hse06_ev": {"−1": null}, "states_in_hse06": [{"charge": "+1", "sites_by_where_its_carriers_lie": null, "sites_where_it_is_the_lowest_of_the_charges_tried_somewhere_in_the_gap": 2, "sites_where_the_lowest_charge_is_unknown_as_one_has_no_energy": 3, "sites_by_unpaired_electrons": null, "sites_by_element_with_most_spin": null, "sites_with_a_new_bond_between_anions": null, "spin_on_the_added_Ag_where_the_state_has_unpaired_electrons": null, "bonds_of_the_added_Ag": null, "formation_energy_in_r2scan_ev": null}, {"charge": "0", "sites_by_where_its_carriers_lie": null, "sites_where_it_is_the_lowest_of_the_charges_tried_somewhere_in_the_gap": 2, "sites_where_the_lowest_charge_is_unknown_as_one_has_no_energy": 3, "sites_by_unpaired_electrons": null, "bonds_of_the_added_Ag": null, "formation_energy_in_r2scan_ev": null}, {"charge": "−1", "sites_by_where_its_carriers_lie": {"on or beside the defect": 5}, "sites_where_it_is_the_lowest_of_the_charges_tried_somewhere_in_the_gap": 2, "sites_where_the_lowest_charge_is_unknown_as_one_has_no_energy": 3, "sites_by_unpaired_electrons": {"1": 5}, "sites_by_element_with_most_spin": {"Ag": 5}, "spin_on_the_added_Ag_where_the_state_has_unpaired_electrons": {"mean": 0.41, "standard_deviation": 0.02, "sites": 5}, "bonds_of_the_added_Ag": {"O": {"mean_number": 3.8, "mean_length_angstrom": 2.19}}, "formation_energy_in_r2scan_ev": null}, {"charge": "−2", "sites_by_where_its_carriers_lie": {"on or beside the defect": 5}, "sites_where_it_is_the_lowest_of_the_charges_tried_somewhere_in_the_gap": 2, "sites_where_the_lowest_charge_is_unknown_as_one_has_no_energy": 3, "sites_by_unpaired_electrons": {"0": 5}, "bonds_of_the_added_Ag": {"O": {"mean_number": 3.2, "mean_length_angstrom": 2.36}}, "formation_energy_in_r2scan_ev": null}], "film": {"cells": 6, "atoms_in_a_cell": {"La": 42, "O": 63}, "atoms_of_all_its_cells_by_number_of_bonds_in_r2scan": {"La": {"5": 21, "6": 139, "7": 86, "8": 6}, "O": {"3": 15, "4": 277, "5": 82, "6": 4}}, "density_in_r2scan_rvv10_g_per_cm3": 6.2, "static_dielectric_constant_in_r2scan": 27.33, "electronic_dielectric_constant_in_r2scan": 4.31, "gap_in_hse06_ev": 4.76, "gap_in_r2scan_ev": 3.74, "cells_found_to_trap_one_hole_stably_with_nothing_added_in_hse06": "6 of 6", "level_of_that_hole_above_valence_edge_in_hse06_ev": {"mean": 0.87, "standard_deviation": 0.08, "sites": 6}, "cells_found_to_trap_one_electron_stably_with_nothing_added_in_hse06": "6 of 6", "level_of_that_electron_above_valence_edge_in_hse06_ev": {"mean": 4.09, "standard_deviation": 0.18, "sites": 6}}, "run_times": ["a batch of r²SCAN relaxations in our DFT code, 229 runs (105 atoms): 15 to 1,237 s each on 16 vCPUs (AMD EPYC).", "a batch of HSE06 relaxations in our DFT code, 42 runs (105 atoms): 55 to 3,973 s each on 16 vCPUs (AMD EPYC, Intel Xeon).", "a batch of HSE06 single points in our DFT code, 6 runs (105 atoms): 332 to 626 s each on 16 vCPUs (AMD EPYC).", "a further HSE06 single point in our DFT code (105 atoms): 816 s on 8 vCPUs (Intel Xeon).", "a further HSE06 single point in our DFT code, with no result (105 atoms): 9 s on 8 vCPUs (Intel Xeon).", "a further HSE06 single point in our DFT code (105 atoms): 576 s on 16 vCPUs (Intel Xeon).", "a further r²SCAN relaxation in our DFT code: 84 s on 8 vCPUs (Intel Xeon).", "a further HSE06 relaxation in our DFT code: 180 s on 8 vCPUs (Intel Xeon).", "a further HSE06 relaxation in our DFT code, 2 runs (105 atoms): 259 to 643 s each on 16 vCPUs (Intel Xeon).", "a further r²SCAN relaxation in our DFT code, 2 runs (105 atoms): 79 to 223 s each on 16 vCPUs (Intel Xeon)."]}